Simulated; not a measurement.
{"material": "amorphous SiO₂/largely crystalline HfO₂ with an oxide layer of 50% B and 50% Mg", "family": "dipole layers between amorphous silica and largely crystalline hafnia", "design": {"dopant": "Mg", "codopant": "B", "share": 50}, "added_cations_1e14_per_cm2": {"B": 3.63, "Mg": 3.63}, "method": "Learned potentials made this structure. NEP89 quenched the two films, and PET-MAD relaxed them, and then, with every mass set to 25 u, melted the middle of the stack at 5000 K, held it at 3200 K for 4.5 ps, cooled it to 1400 K in 9 ps and then to 100 K, and relaxed it. r²SCAN at 500 eV (PAW, Γ point, dipole correction) then relaxed it for up to 12 steps, towards 0.12 eV/Å. Atoms tagged 0 stayed where the potentials put them, and those tagged 2 moved as one body. The undoped stacks' and crystalline oxides' values were calculated beforehand in the DFT code, with the same PAW files. A threshold shift is the vacuum step of a blank, which is the same stack with a layer of HfO₂, less this stack's.", "check_against_measurements": "This method missed its check: for six elements, differences between mean shifts were 0.32 V off, where 0.25 was allowed and predicting no change gives 0.44. That supports a large change's direction, and not its size. The other quantities are unchecked.", "limits": "There is no silicon channel, gate metal or fixed charge, and the layer was put at the interface by hand. The potentials have no explicit long-range electrostatics. PET-MAD's energies favour large dipoles more than r²SCAN's do, so it probably exaggerates differences between layers. The slab's free faces can set its gap. The melt's height is fixed by an assumed volume for each oxide, which the added thickness mostly repeats.", "note": "This is one small glass. Its step scatters from glass to glass by 0.6 to 1.2 V, depending on the layer, so only the mean of many is a prediction. A state's shares are as the DFT code divides it among the atoms, and another division would give other shares.", "zero_of_the_shifts": "The blank only adds HfO₂ to HfO₂, which should shift nothing, yet its vacuum step lies 0.26 ± 0.05 V from that of the stack with no layer, for an unknown cause. So the zero of these shifts is unsure by about that much, and those from the blank were mostly more negative than the measured ones. This layer's mean shift is negative from the blank and positive from the stack with no layer, so the calculation doesn't show which way it moves a threshold.", "threshold_shift_of_all_cells_V": {"mean": -0.23, "standard_error": 0.079, "cells": 127, "mean_from_the_stack_with_no_layer": 0.039}, "r2SCAN": {"vacuum_step_hafnia_less_silica_eV": -1.298, "slab_gap_eV": 3.434, "highest_filled_state_shares": {"Si": 0.03, "O": 0.94, "Hf": 0.02, "Mg": 0.01, "B": 0.0}, "lowest_empty_state_shares": {"Si": 0.0, "O": 0.38, "Hf": 0.62, "Mg": 0.0, "B": 0.0}, "threshold_shift_V": 0.137, "largest_force_left_eV_per_angstrom": 1.267, "dopants": {"B": {"effective_coordination_number": 2.94, "oxygen_bond_angstrom": 1.369, "share_of_its_oxygens_on_Si": 0.2, "share_of_its_oxygens_on_Hf": 0.5}, "Mg": {"effective_coordination_number": 4.27, "oxygen_bond_angstrom": 1.997, "share_of_its_oxygens_on_Si": 0.61, "share_of_its_oxygens_on_Hf": 0.5}}, "Si_O_Si_bridges": 42, "oxygens_on_one_Si": 12, "O_O_bonds": 0}, "structure_from_the_learned_potentials": {"cell_angstrom": [10.5, 10.5, 29.0], "elements": "Si Si O O Si O Si O Si Si O O O O O O Si O O Si O O Si O O O O O Si O O O O Si O O Si Si O O Si O Si Si O O Si Si O O O O O O Si O O O O O O O Si O O Si O Si Si O O Si O O O O O O Hf O Hf O O O Hf O O O O O O O Hf O O Hf O O O Hf O Hf Hf Hf Hf O Hf O Hf Hf O Hf O O O O O Hf O O Hf Hf O O Hf Hf O O O O O O O O O Hf Hf O O O Hf O Hf Hf Mg B O O O Mg O O B O O O B Mg O B O Mg", "tags": "010100001110000111011110010011111110011000011100010101100011100111101110222111122111211111221222111121221221211221212112212121111211122211211112111111111111111111", "positions_angstrom": [[4.026, 0.804, 6.323], [7.674, 6.902, 13.563], [7.85, 9.579, 5.476], [5.405, 6.302, 15.419], [6.425, 9.243, 6.234], [7.815, 1.216, 8.69], [9.622, 6.257, 6.152], [5.628, 2.714, 8.97], [9.09, 8.82, 15.372], [2.8, 2.658, 10.976], [0.6, 5.593, 12.69], [0.784, 2.546, 5.632], [5.471, 4.987, 5.683], [0.204, 5.222, 5.451], [9.85, 6.064, 7.77], [8.002, 6.585, 9.926], [7.21, 2.56, 9.364], [1.803, 9.528, 9.247], [6.724, 6.075, 7.744], [7.159, 5.463, 9.151], [0.094, 4.638, 10.132], [3.488, 3.914, 10.238], [0.26, 4.206, 11.773], [9.876, 7.841, 5.805], [8.093, 5.905, 5.642], [5.609, 0.941, 16.276], [2.8, 4.302, 5.571], [1.184, 4.244, 7.644], [8.632, 7.888, 10.622], [7.488, 2.328, 10.923], [1.42, 6.67, 9.076], [2.222, 1.668, 9.807], [10.466, 9.795, 18.964], [4.729, 4.061, 9.257], [5.748, 5.152, 9.9], [3.598, 0.368, 7.856], [8.024, 10.09, 8.6], [1.41, 8.095, 9.965], [8.509, 7.591, 12.242], [4.524, 2.376, 6.166], [1.084, 0.961, 5.935], [5.212, 10.276, 5.85], [9.383, 9.387, 6.046], [10.118, 0.141, 13.254], [9.55, 3.479, 12.472], [4.008, 1.945, 11.782], [1.238, 4.073, 6.032], [2.177, 0.593, 8.645], [4.113, 4.438, 7.823], [6.465, 1.832, 13.206], [6.049, 7.687, 5.836], [7.555, 5.354, 13.486], [2.629, 0.649, 5.454], [8.075, 9.304, 10.028], [7.373, 1.115, 11.978], [6.734, 9.429, 7.836], [9.28, 9.691, 7.651], [1.032, 0.646, 7.522], [7.892, 3.998, 8.958], [1.571, 3.215, 11.828], [2.065, 8.052, 11.431], [10.432, 10.447, 5.353], [4.257, 4.004, 6.266], [8.821, 0.506, 12.292], [6.231, 7.653, 13.603], [1.572, 5.944, 14.062], [1.442, 7.587, 13.945], [0.467, 5.274, 8.664], [5.056, 1.032, 12.606], [10.247, 8.041, 10.474], [4.163, 0.223, 13.652], [6.55, 6.152, 6.149], [5.475, 9.786, 22.835], [7.941, 8.367, 21.492], [2.926, 9.91, 22.948], [1.065, 10.343, 12.658], [9.05, 2.952, 19.504], [8.244, 6.572, 19.915], [1.632, 3.036, 17.279], [10.448, 9.938, 22.991], [9.777, 1.364, 22.638], [2.43, 8.143, 17.404], [7.857, 9.799, 15.713], [2.41, 6.336, 19.247], [9.544, 4.701, 22.505], [2.96, 5.226, 13.947], [2.582, 10.033, 19.168], [7.847, 10.206, 19.314], [0.207, 1.171, 20.905], [0.193, 4.859, 20.834], [3.037, 6.568, 22.876], [7.965, 4.515, 21.321], [3.889, 1.354, 19.108], [0.541, 3.026, 22.785], [8.41, 6.393, 22.966], [6.697, 9.972, 21.265], [10.059, 1.206, 14.449], [2.204, 10.112, 15.388], [5.286, 5.112, 20.799], [1.399, 6.296, 17.385], [5.505, 1.311, 21.029], [4.056, 8.454, 18.702], [4.18, 8.25, 22.386], [1.87, 3.022, 21.259], [6.735, 10.071, 17.357], [2.693, 8.277, 20.972], [1.582, 9.973, 21.342], [2.954, 1.336, 17.299], [4.232, 1.064, 22.639], [9.409, 1.142, 18.931], [0.383, 1.389, 17.608], [9.602, 8.042, 22.543], [0.35, 6.453, 22.847], [4.833, 3.069, 18.81], [2.77, 4.815, 21.031], [2.305, 2.973, 19.297], [5.758, 1.754, 23.647], [3.921, 4.813, 19.118], [10.28, 8.917, 16.477], [8.628, 2.973, 23.347], [6.906, 6.342, 21.448], [9.163, 4.892, 19.003], [8.016, 0.883, 21.917], [1.125, 2.77, 15.35], [4.3, 4.951, 22.54], [2.595, 9.198, 13.643], [7.74, 8.152, 17.715], [10.236, 6.792, 18.384], [2.988, 4.7, 17.167], [3.456, 3.028, 22.709], [5.324, 8.326, 20.634], [4.034, 7.99, 14.333], [5.002, 6.41, 18.434], [5.529, 6.78, 22.823], [2.71, 1.159, 21.118], [1.664, 6.477, 21.278], [6.5, 6.658, 17.114], [5.152, 10.31, 18.846], [5.988, 4.306, 23.327], [0.171, 8.162, 20.927], [1.394, 9.977, 17.297], [5.338, 8.565, 17.134], [9.146, 8.264, 19.115], [6.817, 2.82, 22.407], [8.148, 3.631, 13.787], [8.127, 2.382, 16.289], [9.234, 2.969, 15.669], [8.453, 7.331, 14.99], [0.349, 4.433, 17.908], [4.09, 4.715, 15.339], [0.912, 5.76, 15.539], [4.612, 2.83, 15.346], [10.388, 2.308, 15.148], [6.972, 2.86, 15.71], [7.687, 5.175, 17.675], [8.112, 1.475, 17.305], [5.183, 7.334, 14.433], [3.688, 0.972, 15.479], [9.719, 9.2, 13.904], [5.729, 2.224, 15.797], [6.072, 0.159, 11.611], [0.251, 7.69, 12.419]]}, "structure_after_r2SCAN": {"cell_angstrom": [10.5, 10.5, 29.0], "elements": "Si Si O O Si O Si O Si Si O O O O O O Si O O Si O O Si O O O O O Si O O O O Si O O Si Si O O Si O Si Si O O Si Si O O O O O O Si O O O O O O O Si O O Si O Si Si O O Si O O O O O O Hf O Hf O O O Hf O O O O O O O Hf O O Hf O O O Hf O Hf Hf Hf Hf O Hf O Hf Hf O Hf O O O O O Hf O O Hf Hf O O Hf Hf O O O O O O O O O Hf Hf O O O Hf O Hf Hf Mg B O O O Mg O O B O O O B Mg O B O Mg", "tags": "010100001110000111011110010011111110011000011100010101100011100111101110222111122111211111221222111121221221211221212112212121111211122211211112111111111111111111", "positions_angstrom": [[4.026, 0.804, 6.323], [7.543, 6.881, 13.342], [7.85, 9.579, 5.476], [5.301, 6.222, 15.003], [6.425, 9.243, 6.234], [7.815, 1.216, 8.69], [9.622, 6.257, 6.152], [5.628, 2.714, 8.97], [8.744, 8.792, 15.317], [2.747, 2.725, 10.927], [0.416, 5.623, 12.509], [0.784, 2.546, 5.632], [5.471, 4.987, 5.683], [0.204, 5.222, 5.451], [9.85, 6.064, 7.77], [8.044, 6.55, 9.888], [7.208, 2.56, 9.35], [1.809, 9.528, 9.238], [6.724, 6.075, 7.744], [7.164, 5.444, 9.134], [0.016, 4.594, 10.063], [3.466, 3.968, 10.211], [0.161, 4.184, 11.685], [9.876, 7.841, 5.805], [8.093, 5.905, 5.642], [5.341, 0.958, 16.205], [2.8, 4.302, 5.571], [1.184, 4.244, 7.644], [8.652, 7.874, 10.535], [7.476, 2.332, 10.919], [1.439, 6.643, 9.093], [2.215, 1.693, 9.781], [10.631, 9.878, 18.868], [4.734, 4.069, 9.251], [5.765, 5.144, 9.904], [3.598, 0.368, 7.856], [8.024, 10.09, 8.6], [1.424, 8.087, 9.937], [8.496, 7.63, 12.158], [4.524, 2.376, 6.166], [1.084, 0.961, 5.935], [5.212, 10.276, 5.85], [9.383, 9.387, 6.046], [9.944, -0.004, 13.187], [9.493, 3.396, 12.385], [3.934, 2.03, 11.768], [1.238, 4.073, 6.032], [2.177, 0.593, 8.645], [4.113, 4.438, 7.823], [6.349, 1.728, 13.111], [6.049, 7.687, 5.836], [7.477, 5.341, 13.184], [2.629, 0.649, 5.454], [8.084, 9.293, 10.008], [7.256, 1.052, 11.876], [6.734, 9.429, 7.836], [9.28, 9.691, 7.651], [1.032, 0.646, 7.522], [7.894, 3.984, 8.93], [1.506, 3.249, 11.767], [2.152, 8.079, 11.377], [10.432, 10.447, 5.353], [4.257, 4.004, 6.266], [8.633, 0.357, 12.268], [6.106, 7.616, 13.217], [1.392, 5.912, 13.859], [1.316, 7.552, 13.826], [0.467, 5.274, 8.664], [4.957, 0.993, 12.444], [10.269, 8.025, 10.426], [4.061, 0.088, 13.396], [6.55, 6.152, 6.149], [5.15, 9.828, 22.386], [7.616, 8.408, 21.043], [2.6, 9.951, 22.499], [0.757, 10.06, 12.399], [8.842, 2.949, 19.126], [8.111, 6.64, 19.494], [1.505, 2.996, 16.904], [10.123, 9.979, 22.542], [9.452, 1.404, 22.189], [2.154, 8.085, 16.951], [7.515, 9.819, 15.372], [2.602, 6.477, 18.824], [9.219, 4.742, 22.056], [2.763, 5.181, 13.706], [2.736, 9.978, 18.594], [7.905, 10.152, 18.892], [-0.063, 1.288, 20.502], [-0.069, 4.862, 20.421], [2.711, 6.609, 22.426], [7.64, 4.556, 20.872], [3.915, 1.31, 18.677], [0.215, 3.068, 22.335], [8.085, 6.434, 22.517], [6.371, 10.013, 20.816], [10.058, 1.081, 14.329], [2.022, 10.051, 15.054], [5.031, 5.012, 20.393], [1.336, 6.206, 17.055], [5.18, 1.352, 20.58], [3.814, 8.174, 18.339], [3.855, 8.291, 21.937], [1.545, 3.064, 20.81], [6.549, 10.022, 17.147], [2.368, 8.318, 20.523], [1.256, 10.014, 20.892], [2.755, 1.293, 16.918], [3.907, 1.104, 22.19], [9.294, 1.158, 18.569], [0.223, 1.38, 17.209], [9.277, 8.083, 22.094], [0.025, 6.494, 22.398], [4.829, 3.004, 18.244], [2.445, 4.856, 20.582], [2.354, 2.971, 18.897], [5.432, 1.795, 23.197], [3.845, 4.687, 18.7], [9.782, 8.919, 16.611], [8.302, 3.014, 22.898], [6.581, 6.383, 20.999], [9.017, 4.901, 18.664], [7.69, 0.924, 21.468], [0.863, 2.917, 15.021], [3.974, 4.992, 22.091], [2.505, 9.067, 13.278], [7.523, 8.126, 17.38], [10.281, 6.685, 18.199], [2.847, 4.667, 16.772], [3.131, 3.068, 22.26], [5.003, 8.134, 20.221], [3.914, 7.878, 13.941], [5.018, 6.181, 17.95], [5.203, 6.82, 22.373], [2.385, 1.2, 20.668], [1.338, 6.518, 20.828], [6.471, 6.582, 16.665], [5.288, 10.235, 18.814], [5.663, 4.347, 22.877], [-0.137, 8.147, 20.512], [1.375, 10.023, 16.99], [5.1, 8.56, 16.844], [9.179, 8.308, 18.55], [6.492, 2.861, 21.958], [7.983, 3.612, 13.545], [7.881, 2.359, 15.998], [8.943, 2.897, 15.255], [8.11, 7.292, 14.887], [0.266, 4.343, 17.664], [3.972, 4.66, 15.009], [0.645, 5.704, 15.284], [4.382, 2.742, 15.03], [10.184, 2.316, 14.85], [6.687, 2.884, 15.55], [7.697, 5.157, 17.182], [7.949, 1.431, 16.973], [5.065, 7.242, 14.04], [3.527, 0.87, 15.154], [9.61, 9.098, 13.966], [5.474, 2.215, 15.637], [5.941, 0.189, 11.37], [0.049, 7.8, 12.424]]}, "run_times": ["melt and quench of 2 cells with the learned potential PET-MAD, 64 runs (162 atoms): 2,674 to 4,575 s each on 4 vCPUs (AMD EPYC, Intel Xeon).", "r²SCAN relaxation, 128 runs (162 atoms): 99 to 1,332 s each on 16 vCPUs (AMD EPYC, Intel Xeon).", "HSE06 single point, 4 runs (162 atoms): 365 to 832 s each on 16 vCPUs (AMD EPYC, Intel Xeon)."]}